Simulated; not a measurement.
{"formula": "NbCoRuAl", "space_group": "F-43m", "property": "altermagnetism and spin splitting", "method": {"name": "r²SCAN", "program": "dft", "known_error": "Its classing of a given order agreed with a second analysis for all 137 antiferromagnets in our tests, so it is as sure as the calculated order and structure."}, "notes": ["The remaining notes are on the crystal's structure and ground state.", "r²SCAN puts the magnetic metals Cr, Fe and Co too low in energy beside many of their compounds, so one that has been made can seem unstable, most of all where that element is among its competing phases.", "r²SCAN can give a metal moments that are too large, or that the real one lacks, and can choose the wrong order."], "values": {"is_altermagnet": false, "largest_spin_moment_within_a_sphere_μB": 1.41}, "structure": {"cell": {"a": 6.071}, "sites": [["Nb", "4a", 0, 0, 0], ["Co", "4c", 0.25, 0.25, 0.25], ["Ru", "4d", 0.75, 0.75, 0.75], ["Al", "4b", 0.5, 0.5, 0.5]], "relaxed_in": "r²SCAN", "starting_structure": "a calculated one from the Open Quantum Materials Database"}, "ground_state": {"method": "r²SCAN", "program": "dft", "energy_above_hull_meV_per_atom": 64, "magnetic_order": "antiferromagnetic"}, "notes_on_the_results": {"notes": ["In the calculated order, spins are opposed in 2/3 of the Co–Co pairs at 4.29 Å and in none at 6.07 Å. The real crystal's pattern can be another.", "It isn't an altermagnet, since a translation takes one spin's atoms to the other's, which makes the two spins' bands the same at every k-point. None of the orders that were searched is one."]}}